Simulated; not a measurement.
{"step": "CHOH* → CH* + OH*", "face": "NbSi₂(10-12)", "about": "Part of a network of reactions for the thermal atomic layer deposition of NbSi2 on itself. The slab was cut from the crystal at rev-vdW-DF2's lattice (a = 4.810, c = 6.607 Å), and is 7.6 Å thick, with its lowest 52% of atoms held and Si outermost. In rev-vdW-DF2 it had the lowest surface energy, by only 1 to 3%, of 24 endings of 6 low-index faces that aren't polar, each in its smallest cell, at chemical potentials midway between those of the film's equilibria with its two neighbouring solids. In rev-vdW-DF2's tests of this slab with Cl, CO and an adatom, a finer k-mesh than the energies' moved an energy of adsorption by up to 0.006 eV (0.5%), a wider cell (where the site was the same) by 0.01 eV (1.0%), and more held layers by 0.03 eV (2.5%), where the percentages are of those energies' mean size.", "method": "Plane-wave PAW DFT in our DFT code. rev-vdW-DF2 made the structures and vibrations, from starts that learned potentials proposed, and r²SCAN+rVV10, optB88-vdW and RPBE are single points on those structures. optB88-vdW is close kin to rev-vdW-DF2, so their agreement shows little, and RPBE has no dispersion, so it binds large fragments too weakly. A star marks what is adsorbed. Each fragment is alone in its cell on a clean face, where a film that grows is crowded and rough. Energies are electronic, with no zero-point energy unless they say so. The slab is Nb27Si60, with its lowest 45 atoms held, in a cell of 1.53 nm² by 22.5 Å, with a dipole correction. Its k-mesh is 2×2 shifted for structures and 3×3 shifted for energies, which are extrapolated from a Gaussian smearing of 0.2 eV. Each energy had a search for lower electronic states. rev-vdW-DF2's also tested for a magnet, and the other methods have spin only where it found one. Wavenumbers are with the slab held still, so by the reduced mass the stretch of a bond to one of its atoms is too low, by up to about half where that atom is much the lighter. Reactants and products are each at their lowest found, and apart, from runs that aren't among those timed here. Atoms count as bonded within 1.22 times the sum of their covalent radii plus 0.1 Å, and hollows of different stacking aren't told apart.", "search": "The learned potential PET-MAD began 18 scans and 40 guesses with the bonds half made, and refined the lowest, which it also tried at 24 other places. Another learned potential climbed from 32 copies of the lowest tops. DFT tried 2 of the lowest paths, and a lower one may exist. Moves between sites and conformers are taken to be faster than the step. One calculator jumped between all these structures, which is the likely cause of any warning on its trajectory's energy.", "known_errors": ["Against 15 barriers of small molecules on Ru, Rh, Ir and NiAl, derived from measurements (three are those of functionals that match molecular beams, one of them RPBE), the mean absolute error was 0.41 eV (46% of the mean size) in rev-vdW-DF2, 0.50 (55%) in r²SCAN+rVV10, 0.35 (39%) in optB88-vdW and 0.16 (18%) in RPBE. On average rev-vdW-DF2 put the 7 from the gas 0.56 eV (77%) too low, the 5 splittings on the surface 0.29 eV (31%) too low and the 3 recombinations 0.28 eV (22%) too high. In rev-vdW-DF2, 29 differences between them of over 0.2 eV (0.87 on average) were 58% off, and 86% had the right sign. So rev-vdW-DF2 missed our pass mark (0.2 eV and 25%, with differences under 50% off and 85% right in sign). RPBE met it. Trends between faces are barely tested. No measured case had a halogen, a precursor or a large ligand, or was on Mo or a silicide.", "A random 162 steps were searched again on PET-MAD alone, about three times as hard and from another seed. In rev-vdW-DF2 its top was over 0.1 eV lower (about 14% of a typical barrier) in 24, and that much higher in 11. Only 10 of the lower ones were converged saddles that lead to the products, and those were at most 0.5 eV lower.", "As a test of the program alone, VASP made r²SCAN+rVV10 single points on the same structures for 1099 steps of smaller fragments without spin. Its barriers differed from our DFT code's by a mean 0.004 eV (0.6% of their mean size), and by at most 0.03."], "outcome": "The top is a saddle that was converged on DFT's forces, with a negative curvature along its mode. DFT relaxations from its two sides gave the structures before and after it. Those could stop at 0.05 eV/Å, so either may be a shelf and no true minimum.", "top_above_the_reactants_eV": {"rev-vdW-DF2": 0.57, "r²SCAN+rVV10": 0.64, "optB88-vdW": 0.58, "RPBE": 0.46, "range": "0.18 eV, 32% of their mean size (0.07 eV without RPBE)"}, "reaction_energy_eV": {"rev-vdW-DF2": -1.91, "r²SCAN+rVV10": -2.12, "optB88-vdW": -1.91, "RPBE": -1.94, "range": "0.21 eV, 11% of their mean size (0.21 eV without RPBE)", "signs": "agree"}, "rates": {"about": "By transition-state theory, at kT/h over the highest in free energy of the top and the two sides, with no tunnelling, diffusion or count of equivalent paths. Where two fragments meet, a constant is per site, and is to be multiplied by both coverages. The adsorbate's atoms vibrate harmonically on a rigid slab, with imaginary modes and those under 50 cm⁻¹ raised to that, which understates the entropy of what is loosely bound.", "°C": [200, 300, 400], "forward": {"rev-vdW-DF2_zero_point_change_to_the_top_eV": -0.06, "rev-vdW-DF2_prefactor_over_the_top_at_300_°C_per_s": "1.2e+13", "log10_rate_constant_per_s": {"rev-vdW-DF2": [7.5, 8.6, 9.3], "r²SCAN+rVV10": [6.8, 8.0, 8.8], "optB88-vdW": [7.5, 8.5, 9.3], "RPBE": [8.8, 9.6, 10.2], "range": [2.0, 1.6, 1.4], "range_without_RPBE": [0.7, 0.6, 0.5]}}, "backward": {"rev-vdW-DF2_zero_point_change_to_the_top_eV": -0.03, "rev-vdW-DF2_prefactor_over_the_top_at_300_°C_per_s": "1.1e+13", "log10_rate_constant_per_s": {"rev-vdW-DF2": [-13.2, -8.6, -5.3], "r²SCAN+rVV10": [-16.1, -10.9, -7.3], "optB88-vdW": [-13.2, -8.6, -5.4], "RPBE": [-12.2, -7.7, -4.6], "range": [3.9, 3.2, 2.7], "range_without_RPBE": [2.9, 2.3, 2.0]}}}, "in_rev-vdW-DF2": {"apart": {"CHOH*": "C to 2 Nb and 1 Si; O to 1 Nb", "CH*": "C to 1 Nb and 2 Si", "OH*": "O to 1 Nb and 1 Si"}, "along_the_path": {"before": {"eV_against_the_top_on_the_structures_mesh": -0.28, "parting_C1–O3_Å": 1.51, "bonded": "C to 1 Nb and 1 Si; O to 1 Si"}, "top": {"eV_against_the_top_on_the_structures_mesh": 0.0, "parting_C1–O3_Å": 1.95, "bonded": "C to 1 Nb and 1 Si; O to 1 Si"}, "after": {"eV_against_the_top_on_the_structures_mesh": -1.62, "parting_C1–O3_Å": 2.89, "bonded": "C to 1 Nb and 2 Si; O to 1 Nb and 1 Si"}}, "at_the_top": {"bonds_to_the_slab_Å": {"C1–Si(s)": [1.86], "C1–Nb(s)": [2.2], "O3–Si(s)": [1.79]}, "own_bonds_Å": {"C1–H2": 1.09, "O3–H4": 0.98}, "bader_charge_e": -1.53, "bader_charges_e": {"C1": -0.96, "H2": 0.09, "O3": -1.21, "H4": 0.55}, "work_function_eV": {"clean": 4.98, "with_it": 4.77}, "d_band_centre_of_the_bonded_atoms_when_clean_eV": 0.61, "largest_move_of_a_slab_atom_Å": 0.16, "wavenumbers_cm-1": "390i 139 201 433 461 549 609 731 851 901 3078 3502", "structure_Å": "C1 0.00 0.00 0.70; H2 -0.56 0.04 1.63; O3 1.58 -0.75 1.57; H4 2.22 -0.06 1.84; Nb(s) -0.30 -1.16 -1.15; Si(s) 0.61 1.43 -0.32; Si(s) 2.02 -1.60 0.06"}}, "notes_on_the_results": {"doubts": ["CHOH* moves an atom of the slab by 1.11 Å, so it doesn't simply lie on the face as that was cut."]}, "run_times": ["a search for a fragment's poses with the learned potential PET-MAD (91 atoms): 145 s on 16 vCPUs (AMD EPYC).", "a search for a step's saddles with the learned potential PET-MAD (91 atoms): 507 s on 16 vCPUs (AMD EPYC).", "rev-vdW-DF2 search for a saddle and its ends in our DFT code, with the learned potential PET-MAD choosing the steps (91 atoms): 597 s on 16 vCPUs (AMD EPYC).", "rev-vdW-DF2 relaxation of a slab in our DFT code (87 atoms): 33 s on 16 vCPUs (AMD EPYC).", "rev-vdW-DF2 single point on a slab in our DFT code, with a search for lower electronic states, 3 runs (87 to 91 atoms): 16 to 553 s each on 16 vCPUs (AMD EPYC, Intel Xeon).", "r²SCAN+rVV10 single point on a slab in our DFT code, with a search for lower electronic states, 2 runs (87 to 91 atoms): 126 to 137 s each on 16 vCPUs (AMD EPYC).", "optB88-vdW single point on a slab in our DFT code, with a search for lower electronic states, 2 runs (87 to 91 atoms): 36 to 65 s each on 16 vCPUs (AMD EPYC, Intel Xeon).", "RPBE single point on a slab in our DFT code, with a search for lower electronic states, 2 runs (87 to 91 atoms): 31 to 106 s each on 16 vCPUs (AMD EPYC, Intel Xeon).", "searches for saddles and their ends with a learned potential, and not DFT (91 atoms): 6 s on one shared H100.", "rev-vdW-DF2 force constants of an adsorbate by finite differences in our DFT code (91 atoms): 491 s on 16 vCPUs (Intel Xeon)."]}